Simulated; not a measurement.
{"formula": "Ba2Pd6BiAs", "space_group": "R-3m", "property": "plasma frequency and Fermi velocity", "method": {"name": "r²SCAN", "program": "The DFT code and BoltzTraP2 26.3.1", "known_error": "In our tests on 28 metals, its plasma frequencies missed the measured ones by 13% in the median and were mostly too high, most of all in the magnets Fe and FeSn, at 1.7 and 2.6 times the measured."}, "notes": ["BoltzTraP2 interpolated the bands from 111 irreducible k-points. The sums over the Fermi surface are at 300 K, without spin–orbit coupling. The plasma frequency is Drude's, unscreened. All electrons are taken to have one mean free path λ, which isn't calculated. Correlations that make electrons heavier are left out."], "structure": {"cell": {"a": 6.729, "c": 18.097}, "sites": [["Ba", "6c", 0, 0, 0.2787], ["Pd", "18h", 0.1404, 0.8596, 0.1179], ["Bi", "3a", 0, 0, 0], ["As", "3b", 0, 0, 0.5]], "relaxed_in": "r²SCAN", "starting_structure": "a calculated one from the Alexandria database"}, "values": {"plasma_frequency_eV": 2.71, "rms_fermi_velocity_1e5_m_per_s": 3.46, "resistivity_times_mean_free_path_1e-16_ohm_m2": 25.4, "lowest_plasma_frequency_eV": 2.2, "highest_plasma_frequency_eV": 2.93, "resistivity_times_mean_free_path_along_best_axis_1e-16_ohm_m2": 22.5, "resistivity_times_mean_free_path_along_worst_axis_1e-16_ohm_m2": 34.4}, "ground_state": {"method": "r²SCAN", "program": "dft", "energy_above_hull_meV_per_atom": 62, "magnetic_order": "none"}, "notes_on_the_results": {"notes": ["The plasma frequency is 2.93 eV in the ab plane and 2.20 along c, with a root mean square of 2.71. On their own k-mesh, these sums have 0.56 states per eV and atom at the Fermi level.", "The resistivity times λ is 22.5 × 10⁻¹⁶ Ω m² in the ab plane and 34.4 along c, with a harmonic mean of 25.4."]}, "run_times": {"this_property": ["r²SCAN single point with band energies (10 atoms, 6×6×6 k-mesh, bands at 44 k-points): 36 s on 4 vCPUs (AMD EPYC).", "r²SCAN single point with band energies, 2 runs (10 atoms, 6×6×6 k-mesh): 12 s (bands at 111 k-points) and 27 s (bands at 320 k-points) on 16 vCPUs (AMD EPYC).", "BoltzTraP2, band interpolation and Boltzmann transport, 2 runs (10 atoms, 4 bands): 3 s (44 irreducible k-points) and 3 s (111 irreducible k-points) on 4 vCPUs (Intel Xeon).", "Together these used 13 vCPU-minutes."]}}